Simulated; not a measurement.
{"formula": "SrBiO2I", "space_group": "Cmcm", "property": "lattice thermal conductivity", "of": {"temperature_K": 300}, "method": {"name": "the phonons' Boltzmann equation with three-phonon, four-phonon and isotope scattering, and wave-like tunnelling between branches, on forces from r²SCAN", "program": "The DFT code, phono3py 4.13 and FourPhonon 1.3, with our own scripts for the force constants", "known_error": "In our test of r²SCAN near 300 K on 44 crystals that are bonded in three dimensions, it lay typically 13% above single crystals' measured values and 50% above polycrystals', and one in ten was off by a factor of 2."}, "notes": ["The conductivity is a mean over directions, for the perfect lattice as it is at 0 K, whether or not that survives to this temperature.", "The force constants were fitted to the forces in 128 randomly displaced supercells, with Born charges found by perturbation theory with r²SCAN.", "The strongest bonds set the cubic forces' share, which says little of a loosely held atom.", "The carriers' medians are weighted by the heat that each mode carries, and that of the free path needn't be the product of the other two. These medians follow whichever modes still carry the heat, so more scattering can raise them.", "The carriers' speed along a direction is only its part that way, and the figures that name no direction are of the mean.", "Branches are counted from the lowest at each wavevector.", "The phonons' mesh has 990 wavevectors, and a listed mode's share of the heat is that of all its equivalent wavevectors together. The modes nearest Γ also stand for the longer waves that the mesh misses, so their shares, and those of the lowest frequencies, depend on the mesh.", "Tunnelling between branches is in the conductivity, and is left out of the shares of the heat and of the medians.", "Wavevectors q are in the reciprocal axes of the conventional cell. After ≡ comes the shortest equivalent one.", "The vibrations are calculated without spin–orbit coupling, which can shift them with such heavy atoms.", "The remaining notes are on the crystal's structure and ground state.", "With spin–orbit coupling a gap in r²SCAN is usually too narrow, so it needn't be nearer the real one than the gap without."], "caution": "Some of these results are doubtful; see the notes after them.", "structure": {"cell": {"a": 5.906, "b": 13.7, "c": 5.765}, "sites": [["Sr", "4c", 0, 0.093, 0.25], ["Bi", "4c", 0, 0.427, 0.25], ["O", "8e", 0.27, 0, 0], ["I", "4c", 0, 0.7558, 0.25]], "relaxed_in": "r²SCAN", "starting_structure": "a measured one from the Crystallography Open Database"}, "values": {"conductivity_W_per_m_K": 3.2, "conductivity_by_axis_W_per_m_K": {"a": 3.4, "b": 1.1, "c": 5.1}, "isotopically_pure_conductivity_W_per_m_K": 3.2, "conductivity_in_100_nm_grains_W_per_m_K": 2.5, "conductivity_by_axis_within_one_100_nm_grain_W_per_m_K": {"a": 2.7, "b": 0.75, "c": 4.1}, "frequency_below_which_heat_is_carried_in_100_nm_grains_cm-1": {"50%": 56, "90%": 340}, "percent_of_heat_by_the_lowest_three_branches_in_100_nm_grains": 50, "lattice_thermal_diffusivity_mm2_per_s": 2.0, "isochoric_heat_capacity_MJ_per_m3_K": 1.58, "heat_carriers": {"median_free_path_nm": 17, "median_speed_km_per_s": 1.8, "median_lifetime_ps": 11, "percent_of_heat_capacity_that_carries_half_the_heat": 3.8}, "heat_carriers_along_the_best_direction": {"median_speed_km_per_s": 1.6, "median_lifetime_ps": 9.6, "percent_of_heat_capacity_that_carries_half_the_heat": 3.3}, "heat_carriers_along_the_worst_direction": {"median_speed_km_per_s": 1.2, "median_lifetime_ps": 23, "percent_of_heat_capacity_that_carries_half_the_heat": 0.43}, "frequency_below_which_heat_is_carried_cm-1": {"50%": 47, "90%": 330}, "percent_of_heat_by_frequency_cm-1": {"0 to 50": 54, "50 to 100": 22, "100 to 150": 4, "150 to 200": 2, "200 to 250": 1, "250 to 300": 4, "300 to 350": 7, "350 to 400": 3, "over 400": 4}, "percent_of_heat_by_branch": {"1": 15, "2": 23, "3": 21, "4": 3, "5": 2, "6": 2, "7 to 30": 33}, "modes_that_carry_the_most_heat": [{"branch": 3, "at": "q = (0, 0, 1/11)", "equivalent_wavevectors": 2, "frequency_cm-1": 22, "speed_km_per_s": 4.0, "lifetime_ps": 71, "percent_of_heat": 2.4}, {"branch": 3, "at": "q = (1/9, 0, 1/11)", "equivalent_wavevectors": 4, "frequency_cm-1": 30, "speed_km_per_s": 3.5, "lifetime_ps": 45, "percent_of_heat": 2.1}, {"branch": 3, "at": "q = (1/9, 0, 0)", "equivalent_wavevectors": 2, "frequency_cm-1": 24, "speed_km_per_s": 3.6, "lifetime_ps": 60, "percent_of_heat": 2.0}, {"branch": 3, "at": "q = (1/9, 1/5, 1/11)", "equivalent_wavevectors": 8, "frequency_cm-1": 31, "speed_km_per_s": 3.3, "lifetime_ps": 25, "percent_of_heat": 1.8}, {"branch": 2, "at": "q = (1/9, 0, 1/11)", "equivalent_wavevectors": 4, "frequency_cm-1": 21, "speed_km_per_s": 2.3, "lifetime_ps": 61, "percent_of_heat": 1.3}, {"branch": 3, "at": "q = (1/9, 1/5, 0)", "equivalent_wavevectors": 4, "frequency_cm-1": 26, "speed_km_per_s": 3.4, "lifetime_ps": 28, "percent_of_heat": 1.2}, {"branch": 3, "at": "q = (0, 1/5, 1/11)", "equivalent_wavevectors": 4, "frequency_cm-1": 25, "speed_km_per_s": 3.7, "lifetime_ps": 22, "percent_of_heat": 1.0}, {"branch": 3, "at": "q = (0, 1/5, 0)", "equivalent_wavevectors": 2, "frequency_cm-1": 13, "speed_km_per_s": 2.6, "lifetime_ps": 83, "percent_of_heat": 1.0}], "heat_capacity_weighted_anharmonic_linewidth_percent_of_frequency": 2.2, "cubic_forces_at_classical_thermal_displacements_percent_of_harmonic": 17, "four_phonon_percent_of_heat_carrying_phonons_scattering": 13, "tunnelling_percent_of_conductivity": 4}, "ground_state": {"method": "r²SCAN", "program": "dft", "energy_above_hull_meV_per_atom": 0, "magnetic_order": "none"}, "notes_on_the_results": {"notes": ["The conductivity would be 17% higher without four-phonon scattering, and 1% lower in the relaxation-time approximation.", "Our own correction for the longest sound waves, which phono3py's mesh samples poorly, gives 7% of the conductivity.", "The grains' walls are taken to scatter every phonon. The conductivity in grains includes 0.12 W/(m K) of tunnelling, which was calculated again with the walls' scattering added to the modes' widths. The values by axis within one grain include tunnelling.", "Tunnelling isn't calculated again for the mean values without four-phonon scattering and with one isotope of each element, but is held at 0.12 W/(m K).", "By the fitted force constants, the lowest optical mode at Γ is 54 cm⁻¹, moving the atoms mostly along a, with 72% of its kinetic energy on I and 17% on Bi; and the lowest mode of the waves that double the cell, at the zone-boundary point q = (1, 0, 0) ≡ (0, 1, 0), is 27 cm⁻¹, moving the atoms mostly along a, with 63% of its kinetic energy on Bi and 28% on Sr. Under 40 cm⁻¹ the fit can be off by tens of cm⁻¹, and can hide a weak instability. A mode can be low because its atoms are heavy, so these shares needn't show which atom is held most loosely.", "A separate calculation of its harmonic spectrum, by frozen waves, found no imaginary mode at its own wavevectors.", "The remaining notes are on the crystal's structure and ground state.", "Without spin–orbit coupling, a wide gap in r²SCAN of an oxide of Bi is typically within about 10% of the measured edge of absorption."]}, "run_times": {"this_property": ["Drawing of randomly displaced supercells: 2 s on 4 vCPUs (AMD EPYC).", "r²SCAN single point, 94 runs: from 9 s (30 atoms, 4 k-points) to 35 s (50 atoms, 4 k-points) on 4 vCPUs (AMD EPYC), summing to 34 min.", "r²SCAN single point, 38 runs: from 9 s (40 atoms, 2×2×2 k-mesh) to 21 s (50 atoms, 9 k-points) on 16 vCPUs (AMD EPYC), summing to 9.2 min.", "r²SCAN DFPT permittivity and Born charges with their ground state (10 atoms, 36 k-points, further k-points of its own for the field's response): 12 s on 16 vCPUs (AMD EPYC).", "phono3py and FourPhonon, phonon Boltzmann transport with three-phonon scattering and randomly sampled four-phonon processes, after a fit of force constants to given forces (10 atoms, 990 three-phonon q-points): 3.7 min on 16 vCPUs (Intel Xeon).", "Together these used 5.7 vCPU-hours."]}}